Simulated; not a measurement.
{"formula": "CsLuS2", "space_group": "R-3m", "property": "Seebeck coefficient against doping and temperature", "of": {"carriers": "electrons"}, "method": {"name": "Boltzmann equation at a constant relaxation time, on HSE06's bands with spin–orbit coupling, as our own script fitted them to its levels and r²SCAN's", "program": "The DFT code and BoltzTraP2 26.3.1", "known_error": "In our only tests with gaps over 1 eV in r²SCAN, on three oxides and TiCoSb, whose gaps reach 2.2 eV, it fell short of all 14 measured coefficients, typically by a third."}, "notes": ["BoltzTraP2 interpolated the bands from 199 k-points that symmetry leaves distinct, and misses further points near the edges by about 3 meV.", "Each mass is that of one parabolic band with as many electrons and the same conductivity or Seebeck coefficient.", "The values without an axis are for grains of all orientations side by side.", "While one sign of carrier conducts, the coefficient depends on how the relaxation time changes with energy, and not on its length. The second set of values has scattering in proportion to the density of states, which in doped crystals missed measurements by more, nearly always falling short, and sometimes had the wrong sign.", "The highest power factor is sought among the dopings of 10¹⁷ to 10²¹ per cm³ that give the coefficient the carriers' own sign, and leave the Fermi level within 0.5 eV of the gap.", "Doping only moves the Fermi level in the static crystal's bands, which is crude at 10²¹ per cm³. Phonon drag and polarons are left out, and whether the crystal can be so doped or so heated isn't calculated.", "The remaining notes are on the crystal's structure and ground state.", "The gap in r²SCAN+rVV10 is typically 20 to 30% too narrow, by our tests."], "values": {"net_doping_per_cm3": [1e+18, 1e+19, 1e+20, 1e+21], "seebeck_coefficient_microvolt_per_K": {"300 K": [-502, -306, -130, -33], "600 K": [-592, -395, -205, -65], "900 K": [-646, -448, -254, -95]}, "seebeck_coefficient_with_scattering_by_density_of_states_microvolt_per_K": {"300 K": [-452, -259, -96, -18], "600 K": [-544, -348, -163, -39], "900 K": [-597, -399, -208, -61]}, "seebeck_coefficient_by_axis_microvolt_per_K": {"a": {"300 K": [-502, -306, -130, -33], "600 K": [-593, -396, -206, -66], "900 K": [-647, -449, -255, -96]}, "c": {"300 K": [-501, -305, -129, -32], "600 K": [-591, -394, -204, -64], "900 K": [-644, -446, -252, -91]}}, "conductivity_over_relaxation_time_1e18_per_ohm_m_s": {"300 K": [0.065, 0.65, 6.4, 59], "600 K": [0.063, 0.63, 6.3, 58], "900 K": [0.062, 0.62, 6.1, 58]}, "conductivity_over_relaxation_time_by_axis_1e18_per_ohm_m_s": {"a": {"300 K": [0.07, 0.7, 6.9, 64], "600 K": [0.069, 0.69, 6.8, 64], "900 K": [0.068, 0.68, 6.7, 64]}, "c": {"300 K": [0.054, 0.54, 5.3, 47], "600 K": [0.052, 0.52, 5.1, 47], "900 K": [0.051, 0.5, 5.0, 46]}}, "fermi_level_above_the_conduction_band_bottom_eV": {"300 K": [-0.09, -0.02, 0.06, 0.32], "600 K": [-0.23, -0.11, 0.03, 0.31], "900 K": [-0.39, -0.21, -0.01, 0.3]}, "conductivity_mass_in_electron_masses": {"300 K": [0.44, 0.44, 0.44, 0.48], "600 K": [0.45, 0.45, 0.45, 0.48], "900 K": [0.46, 0.46, 0.46, 0.49]}, "seebeck_mass_in_electron_masses": {"300 K": [1.1, 1.1, 1.1, 1.1], "600 K": [1.1, 1.1, 1.1, 1.1], "900 K": [1.1, 1.1, 1.1, 1.1]}, "highest_power_factor_over_relaxation_time_1e10_W_per_m_K2_s": {"300 K": 11, "600 K": 30, "900 K": 54}, "doping_at_that_power_factor_per_cm3": {"300 K": 1e+20, "600 K": 3e+20, "900 K": 5e+20}, "seebeck_coefficient_at_that_power_factor_microvolt_per_K": {"300 K": -132, "600 K": -133, "900 K": -132}, "gap_of_these_bands_eV": 2.89}, "structure": {"cell": {"a": 3.97, "c": 23.994}, "sites": [["Cs", "3a", 0, 0, 0], ["Lu", "3b", 0, 0, 0.5], ["S", "6c", 0, 0, 0.2267]], "relaxed_in": "r²SCAN+rVV10", "starting_structure": "a calculated one from the Materials Project"}, "ground_state": {"method": "r²SCAN+rVV10", "program": "dft", "energy_above_hull_meV_per_atom": 0, "magnetic_order": "none"}, "notes_on_the_results": {"notes": ["The bands are r²SCAN's, corrected by a fit to HSE06's own levels at 58 k-points. Near the edges the fit misses a point that is left out of it by about 3 meV, on average.", "The bands have a gap of 2.89 eV, against a gap of 2.32 eV in r²SCAN with spin–orbit coupling.", "Within 0.3 eV of their bottom, the conduction bands have minima at the zone-boundary point k = (0, 0.5, 1) (3 valleys). Here k is in the reciprocal axes of the conventional cell. Valleys with a barrier of under 15 meV between them count as one."]}, "run_times": {"this_property": ["r²SCAN single point, 2 runs (4 atoms): 7 s (100 k-points) and 7 s (432 k-points) on 4 vCPUs (AMD EPYC).", "r²SCAN single point with band energies, 2 runs (4 atoms, 100 k-points): 5 s (bands at 13 k-points) and 7 s (bands at 60 k-points) on 4 vCPUs (AMD EPYC).", "r²SCAN+SOC single point with band energies, 3 runs (4 atoms, 100 k-points): from 11 s (bands at 10 k-points) to 26 s (bands at 49 k-points) on 4 vCPUs (Intel Xeon), summing to 49 s.", "r²SCAN+SOC single point with band energies (4 atoms, 100 k-points, bands at 124 k-points): 13 s on 16 vCPUs (AMD EPYC).", "Gaussian-process model of a hybrid's correction to the bands, 3 runs: 1 s each on 4 vCPUs (AMD EPYC), summing to 3 s.", "HSE06+SOC single point with band energies, 2 runs (4 atoms, 50 k-points, light settings): 44 s (bands at 20 k-points) and 56 s (bands at 28 k-points) on 16 vCPUs (AMD EPYC).", "BoltzTraP2, band interpolation and Boltzmann transport (4 atoms, 5 bands, 199 irreducible k-points): 5 s on 4 vCPUs (AMD EPYC).", "BoltzTraP2, band interpolation and search for valleys (4 atoms, 5 bands, 199 irreducible k-points): 4 s on 4 vCPUs (AMD EPYC).", "Together these used 36 vCPU-minutes."]}}